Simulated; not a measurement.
{"formula": "Er2Cu2O5", "space_group": "Pna2_1", "property": "magnetic ground state among collinear orders", "method": {"name": "r²SCAN", "program": "our DFT code", "known_error": "On insulators without a U in our tests, it told rightly whether a magnet has a net moment or is an antiferromagnet in 124 of 135, missed measured ordered moments by 0.4 μB on average, and gave an order to 9 of 22 that really have none. Its competing phases and elements may have used any of our builds. Put on one zero, their energies agreed within 0.13 meV per atom in nine of ten, but about one magnetic run in fifty ended in another state."}, "notes": ["The moments are spins alone, and a site's is that within a sphere whose radius is about 0.4 of its atom's shortest bond.", "A label such as Cu1 counts that element's sites, in the structure's order.", "Er is calculated as trivalent, with its 4f electrons held in the core, so their moment and levels are left out. Its PAW file is pslibrary's, regenerated with an added f projector that was set by agreement with VASP."], "caution": "Some of these results are doubtful; see the notes after them.", "structure": {"cell": {"a": 10.733, "b": 3.448, "c": 12.366}, "sites": [["Er", "4a", 0.0428, 0.2192, 0], ["Er", "4a", 0.2075, 0.2184, 0.3287], ["Cu", "4a", 0.0113, 0.3426, 0.7169], ["Cu", "4a", 0.2381, 0.153, 0.6125], ["O", "4a", 0.0718, 0.2792, 0.5664], ["O", "4a", 0.0759, 0.7247, 0.3561], ["O", "4a", 0.1248, 0.3335, 0.1644], ["O", "4a", 0.1744, 0.7212, 0.9734], ["O", "4a", 0.1774, 0.215, 0.7635]], "relaxed_in": "r²SCAN", "starting_structure": "a measured one from the Crystallography Open Database"}, "values": {"magnetic_order_without_4f_moments": "antiferromagnetic", "kind_of_order_is_decided_in_this_method": true, "net_moment_without_4f_moments_μB_per_formula_unit": 0.0, "site_moments_without_4f_moments_μB": {"Cu1": [0.64, -0.64], "Cu2": [0.64, -0.64], "O1": [0.16, -0.16], "O2": [0.07, -0.07], "O3": [0.18, -0.18], "O4": [0.08, -0.08], "O5": [0.16, -0.16]}, "list_of_orders": [{"order": "the ground state's order (spins opposed in none of the Cu1–Cu2 pairs at 2.83 Å, none of the Cu1–Cu1 pairs at 3.45 Å, none at 5.40 Å and all of the Cu1–Cu2 pairs at 5.68 Å)", "energy_meV_per_magnetic_atom": -0.8}, {"order": "parallel spins", "energy_meV_per_magnetic_atom": 0}, {"order": "spins opposed in none of the Cu1–Cu2 pairs at 2.83 Å, all of the Cu1–Cu1 pairs at 3.45 Å, none at 5.40 Å and half of the Cu1–Cu2 pairs at 5.68 Å", "energy_meV_per_magnetic_atom": 1.4}, {"order": "spins opposed in all of the Cu1–Cu2 pairs at 2.83 Å, none of the Cu1–Cu1 pairs at 3.45 Å, all at 5.40 Å and all of the Cu1–Cu2 pairs at 5.68 Å", "energy_meV_per_magnetic_atom": 8.2}]}, "ground_state": {"method": "r²SCAN", "program": "our DFT code", "energy_above_hull_meV_per_atom": 30}, "notes_on_the_results": {"notes": ["By their coarse meshes of k-points, the list's energies can be several meV off.", "Spins are parallel out to 5.41 Å, and opposed in all of the Cu1–Cu2 pairs at 5.68 Å and in all at 5.84 Å. The spins form (001) layers 1.3 to 4.9 Å apart, two up and two down.", "This is the lowest state found from 50 collinear starts. The list's distances and energies, per Cu, are from rougher runs with fewer k-points, on the structure relaxed from parallel spins. With the full k-points, and relaxed only where that promised a gain, this state lies 0.8 meV per Cu below parallel spins. Relaxing this order promised next to no gain, so its structure is the one to which the parallel start relaxed. The list leaves out further states, from +3.9 up.", "Without a U, the gap in r²SCAN of a compound with moments on an open d shell can be several times too narrow."]}}